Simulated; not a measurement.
{"material": "amorphous Zr₀.₈Nb₀.₂O₂.₁ on 4H-SiC", "family": "amorphous insulators on GaN and silicon carbide", "design": {"channel": "4H-SiC", "host": "Zr", "guest": "Nb", "share": 0.2, "nitrogen": 0}, "what": "one cell of amorphous Zr₀.₈Nb₀.₂O₂.₁", "formula": "Nb6Zr24O63", "method": "Quenched from the melt with the learned potential PET-MAD, which also gave the vibrations, and relaxed with its cell in r²SCAN (our DFT code). The gap with vibrations is from one snapshot, so its difference from the gap at rest is noisy. A gap is at Γ. It passes over one filled level for every 20 anions, and up to as many empty ones that are spread over fewer than ten atoms. The optical permittivity is from r²SCAN in VASP.", "check_against_measurements": {"summary": "Barriers for holes were compared with 18 photoemission values from three groups, mostly of simple oxides on GaN. A change of insulator within one group's values was 0.63 eV off, against 1.03 eV for predicting no change, but among the metal oxides alone it was hardly better than predicting no change. Barriers for electrons failed the same check (1.6 eV off, no better than no change), and oxynitrides, the interface's own dipole and the other properties are unchecked.", "properties": {"barrier for holes": {"bar": "missed, with an error in a change of 0.63 eV, where 0.5 was allowed and predicting no change gives 1.03", "least_change_taken_as_resolved": "0.65 eV"}}, "failed": {"barrier for electrons": "an error in a change of 1.63 eV, against a bar of 0.50 and 1.60 for predicting no change"}}, "known_limit": "Against 12 measured cases on GaN and SiC, ten of this method's conduction edges were within about 0.8 eV, as often high as low. MgO's was about 3 eV too low, and that of an oxide of Al and Ti 1.5 eV too high. So a change in the barrier for electrons between insulators was no better than predicting none.", "caveats": ["By our own rule, a cell is partly crystallised if its cations' strongest Bragg peak is over half a perfect crystal's. Glassy ones have 0.15 to 0.4 of it, and some lie between.", "The hybrid's gaps of these glasses can miss those of real films by about 2 eV either way. Silica's is 9.9 eV against a measured 8.9 (Afanas'ev and Stesmans, 2000), and MgO's barriers on GaN are 2.3 eV for holes and 0.1 for electrons, against a measured 1.2 and 2.8 (Supardan and colleagues, 2019)."], "quench_ps": 13.8, "partly_crystallised": false, "density_g_cm3": 5.092, "optical_permittivity_zz": 4.64, "gap_ev": {"r2scan": 4.02, "hse06": 5.121, "dielectric_dependent_pbe0": 5.569, "dielectric_dependent_pbe0_with_vibrations": 5.071}, "cations": {"Nb": {"anions_around": 5.5, "median_bond_angstrom": 1.968}, "Zr": {"anions_around": 6.583, "median_bond_angstrom": 2.133}}, "largest_force_left_ev_angstrom": 0.034, "structure_from_learned_potential": {"lattice_angstrom": [[10.752, 0.0, 0.0], [0.0, 10.752, 0.0], [0.0, 0.0, 10.752]], "sites_fractional": [["O", 0.6583, 0.8955, 0.2753], ["Nb", 0.6285, 0.8648, 0.7009], ["O", 0.1536, 0.1061, 0.0442], ["Zr", 0.1371, 0.6205, 0.8786], ["O", 0.4454, 0.7205, 0.1074], ["O", 0.3848, 0.3426, 0.4228], ["O", 0.5151, 0.95, 0.8052], ["Zr", 0.1182, 0.0691, 0.6292], ["Zr", 0.5238, 0.4651, 0.4713], ["Zr", 0.4122, 0.1271, 0.8509], ["O", 0.0405, 0.931, 0.7425], ["O", 0.3853, 0.508, 0.2034], ["O", 0.889, 0.3753, 0.4], ["Nb", 0.9055, 0.5553, 0.3688], ["O", 0.8006, 0.248, 0.677], ["O", 0.3961, 0.8712, 0.329], ["O", 0.814, 0.8702, 0.5074], ["Zr", 0.7556, 0.9731, 0.1387], ["O", 0.0662, 0.2493, 0.7077], ["Zr", 0.6456, 0.1424, 0.59], ["O", 0.5631, 0.4396, 0.0559], ["O", 0.5835, 0.7225, 0.835], ["O", 0.1227, 0.2944, 0.3288], ["O", 0.4807, 0.221, 0.9939], ["O", 0.6033, 0.4164, 0.3036], ["Zr", 0.1061, 0.279, 0.9003], ["O", 0.5094, 0.6483, 0.3572], ["O", 0.6365, 0.8596, 0.0176], ["Zr", 0.1417, 0.9727, 0.9155], ["O", 0.5278, 0.1987, 0.727], ["Zr", 0.7665, 0.7311, 0.9378], ["Zr", 0.8896, 0.4691, 0.0214], ["Zr", 0.5585, 0.8353, 0.4114], ["O", 0.7803, 0.5463, 0.8691], ["O", 0.8779, 0.8728, 0.0182], ["O", 0.97, 0.5821, 0.2079], ["O", 0.132, 0.7984, 0.9783], ["Zr", 0.7343, 0.4276, 0.7386], ["O", 0.067, 0.6769, 0.6992], ["Nb", 0.4394, 0.6018, 0.7355], ["O", 0.2105, 0.5461, 0.3549], ["O", 0.7489, 0.6072, 0.3545], ["Nb", 0.972, 0.3277, 0.5742], ["O", 0.9891, 0.6612, 0.4768], ["O", 0.2381, 0.0714, 0.7846], ["Zr", 0.2197, 0.923, 0.393], ["O", 0.2571, 0.558, 0.7382], ["O", 0.4621, 0.4798, 0.8458], ["O", 0.1046, 0.4261, 0.5405], ["Zr", 0.9456, 0.8031, 0.6268], ["O", 0.5665, 0.9724, 0.5502], ["O", 0.9012, 0.8721, 0.2486], ["O", 0.7232, 0.0928, 0.9837], ["O", 0.0299, 0.4502, 0.873], ["Zr", 0.8224, 0.135, 0.8356], ["O", 0.5512, 0.7473, 0.5971], ["Zr", 0.9095, 0.9976, 0.3959], ["O", 0.5944, 0.5092, 0.6475], ["O", 0.279, 0.3006, 0.1479], ["O", 0.2475, 0.7497, 0.4685], ["O", 0.2388, 0.5312, 0.9999], ["Zr", 0.3241, 0.6833, 0.2736], ["O", 0.7833, 0.3713, 0.1548], ["O", 0.6346, 0.3081, 0.4985], ["O", 0.382, 0.5568, 0.5616], ["O", 0.2628, 0.047, 0.522], ["Nb", 0.2691, 0.3841, 0.3033], ["O", 0.1719, 0.7853, 0.2287], ["O", 0.9932, 0.1136, 0.8879], ["Zr", 0.6533, 0.2649, 0.0518], ["O", 0.2881, 0.2898, 0.8829], ["Zr", 0.184, 0.5993, 0.561], ["Zr", 0.5967, 0.566, 0.1926], ["O", 0.3564, 0.7316, 0.846], ["O", 0.885, 0.1211, 0.2273], ["Zr", 0.3769, 0.4061, 0.0167], ["O", 0.0525, 0.9183, 0.5081], ["O", 0.9589, 0.6483, 0.9815], ["O", 0.0976, 0.0276, 0.2983], ["O", 0.7425, 0.6255, 0.0931], ["O", 0.7791, 0.3153, 0.9058], ["Zr", 0.066, 0.1815, 0.1917], ["O", 0.8718, 0.4684, 0.6251], ["O", 0.739, 0.0204, 0.7121], ["O", 0.6474, 0.157, 0.2033], ["Zr", 0.0074, 0.7652, 0.1333], ["Zr", 0.736, 0.2703, 0.3257], ["Nb", 0.4615, 0.822, 0.9616], ["O", 0.3526, 0.9589, 0.9732], ["O", 0.0106, 0.319, 0.0648], ["O", 0.7952, 0.7912, 0.7511], ["O", 0.9873, 0.1549, 0.5091], ["O", 0.7582, 0.1139, 0.4348]]}, "structure_after_r2scan": {"lattice_angstrom": [[10.639, -0.087, -0.093], [-0.087, 10.442, -0.194], [-0.093, -0.194, 11.028]], "sites_fractional": [["O", 0.657, 0.8878, 0.2578], ["Nb", 0.6283, 0.8445, 0.6923], ["O", 0.1088, 0.0099, 0.0881], ["Zr", 0.1331, 0.6279, 0.8675], ["O", 0.4374, 0.7232, 0.0977], ["O", 0.3827, 0.3553, 0.4264], ["O", 0.5013, 0.93, 0.792], ["Zr", 0.1239, 0.088, 0.6231], ["Zr", 0.531, 0.4723, 0.4821], ["Zr", 0.4183, 0.1097, 0.8319], ["O", 0.9988, 0.9779, 0.7447], ["O", 0.3636, 0.4966, 0.1864], ["O", 0.8779, 0.3875, 0.4069], ["Nb", 0.9092, 0.5653, 0.3653], ["O", 0.8071, 0.2376, 0.6847], ["O", 0.4084, 0.8608, 0.3435], ["O", 0.814, 0.8695, 0.4961], ["Zr", 0.7537, 0.9807, 0.1361], ["O", 0.0709, 0.265, 0.7099], ["Zr", 0.6518, 0.1348, 0.5898], ["O", 0.5546, 0.4316, 0.0568], ["O", 0.5679, 0.7073, 0.821], ["O", 0.1105, 0.3151, 0.3231], ["O", 0.49, 0.2082, 0.9792], ["O", 0.599, 0.4081, 0.3133], ["Zr", 0.1012, 0.3229, 0.9003], ["O", 0.5118, 0.6379, 0.345], ["O", 0.6307, 0.8584, 0.0055], ["Zr", 0.1467, 0.995, 0.9068], ["O", 0.5263, 0.1924, 0.7132], ["Zr", 0.7691, 0.7359, 0.9389], ["Zr", 0.8941, 0.4881, 0.0402], ["Zr", 0.5936, 0.8213, 0.4068], ["O", 0.7709, 0.5459, 0.886], ["O", 0.8752, 0.8907, 0.0073], ["O", 0.9737, 0.5744, 0.2135], ["O", 0.1351, 0.813, 0.9455], ["Zr", 0.7383, 0.4206, 0.7522], ["O", 0.0738, 0.7025, 0.7043], ["Nb", 0.4263, 0.5665, 0.7533], ["O", 0.2311, 0.565, 0.3642], ["O", 0.7508, 0.625, 0.3497], ["Nb", 0.9689, 0.3408, 0.5785], ["O", 0.9956, 0.6714, 0.4804], ["O", 0.2486, 0.0398, 0.7571], ["Zr", 0.235, 0.9314, 0.4022], ["O", 0.2401, 0.5355, 0.7309], ["O", 0.4344, 0.4346, 0.8506], ["O", 0.0984, 0.4387, 0.5337], ["Zr", 0.9414, 0.8164, 0.625], ["O", 0.5674, 0.9542, 0.5507], ["O", 0.9039, 0.8879, 0.2377], ["O", 0.7351, 0.0887, 0.9742], ["O", 0.0013, 0.4756, 0.8612], ["Zr", 0.8461, 0.1162, 0.8335], ["O", 0.6049, 0.7176, 0.5714], ["Zr", 0.9169, 0.0065, 0.3924], ["O", 0.5819, 0.4852, 0.6706], ["O", 0.2699, 0.2697, 0.1609], ["O", 0.2462, 0.7854, 0.5127], ["O", 0.2185, 0.4775, 0.9695], ["Zr", 0.339, 0.6901, 0.2555], ["O", 0.77, 0.3923, 0.159], ["O", 0.6388, 0.3063, 0.5034], ["O", 0.3887, 0.569, 0.5745], ["O", 0.2671, 0.0793, 0.5144], ["Nb", 0.267, 0.3908, 0.3067], ["O", 0.1815, 0.7943, 0.236], ["O", 0.0148, 0.1427, 0.9181], ["Zr", 0.6622, 0.2626, 0.0407], ["O", 0.2655, 0.2252, 0.9108], ["Zr", 0.192, 0.6165, 0.5616], ["Zr", 0.6153, 0.5501, 0.1943], ["O", 0.3418, 0.7003, 0.8623], ["O", 0.8874, 0.1398, 0.2343], ["Zr", 0.3688, 0.3705, 0.0257], ["O", 0.0539, 0.9329, 0.5155], ["O", 0.9706, 0.6664, 0.9988], ["O", 0.1011, 0.0451, 0.3185], ["O", 0.7449, 0.6379, 0.0958], ["O", 0.7906, 0.3084, 0.9068], ["Zr", 0.0724, 0.1804, 0.1884], ["O", 0.8631, 0.4763, 0.6352], ["O", 0.7319, 0.008, 0.7154], ["O", 0.651, 0.1548, 0.189], ["Zr", 0.033, 0.8235, 0.1167], ["Zr", 0.7338, 0.2679, 0.3282], ["Nb", 0.4566, 0.8176, 0.9527], ["O", 0.3532, 0.961, 0.9666], ["O", 0.0163, 0.3376, 0.0697], ["O", 0.795, 0.7804, 0.7505], ["O", 0.9825, 0.1702, 0.5074], ["O", 0.75, 0.1052, 0.4264]]}, "run_times": ["r²SCAN and HSE06 on the channel's crystal in our DFT code (8 atoms): 8 s on 16 vCPUs (Intel Xeon).", "melt, quench and vibrations of the glass with PET-MAD, 6 runs (93 atoms): 754 to 887 s each on 4 vCPUs (Intel Xeon).", "r²SCAN relaxation of the glass in our DFT code, 6 runs (93 atoms): 118 to 529 s each on 16 vCPUs (AMD EPYC, Intel Xeon).", "levels of the glass in our DFT code, once with HSE06 and twice with dielectric-dependent PBE0, 6 runs (93 atoms): 171 to 803 s each on 16 vCPUs (AMD EPYC, Intel Xeon).", "melt and quench of the insulator on the channel with PET-MAD, 10 runs (273 atoms): 544 to 1,616 s each on 16 vCPUs (AMD EPYC, Intel Xeon).", "r²SCAN relaxation of the stack in our DFT code, 10 runs (369 atoms): 188 to 646 s each on 16 vCPUs (AMD EPYC, Intel Xeon)."]}